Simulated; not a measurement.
{"formula": "Mg3BN3", "space_group": "P6_3/m", "property": "elastic stiffness", "method": {"name": "r²SCAN, from the stresses under strains of about 1% with the atoms relaxed, at 0 K", "program": "dft", "known_error": "In our tests of r²SCAN on semiconductors and insulators without moments, the bulk modulus was typically 6% from the measured one (167 crystals), and the shear modulus 4%, mostly too high (57)."}, "notes": ["The constants are the independent ones, in Voigt's notation, with x along a and y in the plane of a and b.", "The first three moduli are a polycrystal's, as Hill's means of Reuss's and Voigt's bounds, and they give the sound speeds and the Debye temperature. The hydrostatic bulk modulus is a single crystal's, in the limit of zero pressure. The minimum conductivity is Cahill's estimate of what vibrations alone would carry in the same solid fully disordered, at high temperature, and isn't the crystal's.", "An elastically stable crystal can still have unstable vibrations.", "The remaining notes are on the crystal's structure and ground state.", "The gap in r²SCAN is typically 20 to 30% too narrow, by our tests."], "values": {"bulk_modulus_GPa": 142, "shear_modulus_GPa": 95.9, "young_modulus_GPa": 235, "poisson_ratio": 0.22, "elastically_stable": true, "elastic_constants_GPa": {"C11": 295, "C12": 59.6, "C13": 95.9, "C33": 193, "C44": 100}, "density_g_per_cm3": 2.96, "hydrostatic_bulk_modulus_GPa": 140, "bulk_modulus_bounds_GPa": [140, 143], "shear_modulus_bounds_GPa": [92.6, 99.2], "universal_anisotropy_index": 0.37, "bulk_over_shear_modulus": 1.48, "young_moduli_along_x_y_z_GPa": [247, 247, 142], "linear_compressibilities_along_x_y_z_per_TPa": [1.94, 1.94, 3.24], "longitudinal_sound_speed_km_per_s": 9.54, "transverse_sound_speed_km_per_s": 5.69, "mean_sound_speed_km_per_s": 6.3, "debye_temperature_K": 868, "minimum_lattice_thermal_conductivity_W_per_m_K": 2.5}, "measured": ["Measured on Mg3BN3 (tetragonal, high-pressure phase): density 2.8 g/cm³ (calculated from lattice parameters).", "Measured on Mg3BN3 (hexagonal, Mg3BN3(I), low-pressure phase, P63/mmc): density 2.39 g/cm³.", "Measured on Mg3BN3 (hexagonal, Mg3BN3(I), low-pressure phase, P63/mmc): density 2.4 g/cm³ (calculated from lattice parameters)."], "structure": {"cell": {"a": 6.036, "c": 4.474}, "sites": [["Mg", "6h", 0.3537, 0.0777, 0.25], ["B", "2c", "1/3", "2/3", 0.25], ["N", "6h", 0.0981, 0.6915, 0.25]], "relaxed_in": "r²SCAN", "starting_structure": "a calculated one from the Alexandria database"}, "ground_state": {"method": "r²SCAN", "program": "dft", "energy_above_hull_meV_per_atom": 40, "magnetic_order": "none"}, "notes_on_the_results": {"notes": ["The remaining notes are on the crystal's structure and ground state.", "Another structure of this formula, a measured one (COD 1511235) in space group P6_3/mmc, lies 24 meV per atom below the crystal."]}, "run_times": {"this_property": ["r²SCAN relaxation in a fixed cell for the elastic constants, 4 runs (14 atoms, 175 k-points): from 7 s (3 steps) to 18 s (4 steps) on 16 vCPUs (AMD EPYC), summing to 47 s."]}}